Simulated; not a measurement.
{"material": "Cu(111) on LaInO₃(010) (orthorhombic perovskite structure)", "family": "metal films on oxides and halides", "design": {"metal": "Cu(111)", "substrate": "LaInO3(010)"}, "interface": "Cu(111) on LaInO₃(010) (orthorhombic perovskite structure)", "metal_structure": "fcc", "model": "A clean film on a clean face, at 0 K. It is strained to a common cell with at least six of its atoms to a layer, and never to a smaller one or a multiple of that, even where the two lattices match, so it usually meets the face at many different sites. The work of adhesion is the work to part them, or twice the metal's surface energy if that is less. The contact angle follows from it by the Young–Dupré equation.", "method": "r²SCAN+rVV10 with PAW at 450 eV, in the DFT code. The learned potential PET-MAD searched for the face's reconstruction and the film's placing, and DFT relaxed the lowest that it found, with the ceramic's lower half held and the film's outer layers rigid. There is no dipole correction. The ceramic's surface energy is that of the lowest reconstruction that PET-MAD found in short searches of the face's smallest cell and of larger ones, by r²SCAN+rVV10, with its own PAW datasets and a smooth cutoff centred on 540 eV. It was relaxed on the slab's top, and the underside's share was taken off, so that the value is for a slab with it on both faces. A longer search might lower it. Each material's crystal, the ceramic's surface energy, the metal's and an insulator's band edges were calculated once beforehand, and aren't among this design's timed runs. The crystals and edges are from the DFT code, and a surface energy whose method isn't given above is from the DFT code.", "check_against_measurements": {"summary": "The work of adhesion was compared with published wetting, mostly read at second hand (Harding 1970, Ogino 1973, Li 1992, Gladkikh 2015, and others). Nearly all is of liquid drops, whose works were divided by 0.78, the median ratio of the liquids' measured tensions to the calculated surface energies. On 46 pairs, changes were 0.73 J/m² off, against 0.84 for predicting none, but changes of substrate alone were no better than predicting none, and Fe, Co and Ni on silica came out about 1 J/m² too low. So the least change is supported only for a change of metal. A single contact angle, fitted to all pairs, does better, at 0.60. Pairs that reacted in the laboratory were left out, though some are allowed here, such as Ti on MgO. The angle was not scored, and the height and the barrier are unchecked. Three pairs that were found later, on Y₂O₃ and BaTiO₃, were missed by 0.4 to 0.6 J/m², and leave those figures nearly as they are. Only 16 of the listed crystals were compared, so the rest are unchecked, as are films of Sb, Bi and compounds.", "properties": {"work of adhesion": {"bar": "missed, with an error in a change of 0.73 J/m² where at most 0.45 was allowed, and 73% of signs right where 80% were needed", "least_change_taken_as_resolved": "0.8 J/m²"}}, "failed": {"a work of adhesion's change between two substrates": "an error in a change of 0.68 J/m², against a bar of 0.45 and 0.60 for predicting no change"}}, "warnings": ["This face is polar, so half of its outermost plane was moved to the slab's other side. A real one may be compensated otherwise."], "caution": "Some of these results are doubtful; see the notes after them.", "work_of_adhesion_J_per_m2": null, "work_to_part_J_per_m2": null, "work_to_part_before_sides_relax_J_per_m2": null, "work_to_part_by_PET_MAD_J_per_m2": null, "given_back_as_sides_relax_J_per_m2": null, "contact_angle_degrees": null, "metal_surface_energy_J_per_m2": 1.85, "ceramic_surface_energy_mean_of_both_faces_J_per_m2": 1.62, "first_layer_above_highest_ceramic_atom_angstrom": 1.8, "first_layer_to_nearest_ceramic_atom": {"Cu–In": {"least_angstrom": 2.53, "mean_angstrom": 2.99, "film_atoms": 20, "film_atoms_near_the_least": 10, "near_means_within_angstrom": 0.35}, "Cu–O": {"least_angstrom": 1.93, "mean_angstrom": 2.74, "film_atoms": 20, "film_atoms_near_the_least": 8, "near_means_within_angstrom": 0.35}, "Cu–La": {"least_angstrom": 3.27, "mean_angstrom": 4.06, "film_atoms": 20, "film_atoms_near_the_least": 5, "near_means_within_angstrom": 0.35}}, "in_the_top_angstrom_of_a_cell_of_the_bare_face": "1 In and 2 O, for the reconstruction under the film", "area_angstrom2": 101.8, "film_principal_strains": [-0.0111, -0.0626], "angle_as_laid_between_film_shortest_in_plane_bond_and_face_shortest_repeat_degrees": 14.5, "k_mesh": [3, 2, 1], "electron_barrier_with_HSE06_edges_eV": 1.9, "ceramic_HSE06_gap_on_its_mesh_eV": 4.39, "barrier_range_over_the_middle_atoms_eV": 0.48, "barrier_definition": "The bulk's HSE06 conduction edge, lined up on the electrostatic potential at the slab's middle atoms, less the slab's r²SCAN+rVV10 Fermi level. The range is the span of those atoms' line-ups. That span is between single sites of a thin, relaxed slab, and isn't the mean's error. In 173 test designs the innermost atoms alone moved the mean by at most about 0.25 eV.", "bulk_HSE06_and_r2SCAN_edges_seconds_on_16_CPUs": 162, "crystals": ["LaInO₃ is indexed in Pnma, with a = 5.934 Å, b = 8.219 Å, c = 5.718 Å, as DFT relaxed it. It started from the Crystallography Open Database's entry 2013696, which PET-MAD relaxed first."], "structure_relaxed_by_PET_MAD": {"cell_angstrom": [[5.718, 5.934, 0.0], [-11.435, 5.934, 0.0], [0.0, 0.0, 27.628]], "elements": ["In", "In", "In", "O", "O", "O", "O", "O", "O", "La", "La", "La", "La", "La", "La", "O", "O", "O", "O", "O", "O", "O", "O", "O", "O", "O", "O", "In", "In", "In", "In", "In", "In", "O", "O", "O", "O", "O", "O", "La", "La", "La", "La", "La", "La", "O", "O", "O", "O", "O", "O", "O", "O", "O", "O", "O", "O", "In", "In", "In", "Cu", "Cu", "Cu", "Cu", "Cu", "Cu", "Cu", "Cu", "Cu", "Cu", "Cu", "Cu", "Cu", "Cu", "Cu", "Cu", "Cu", "Cu", "Cu", "Cu", "Cu", "Cu", "Cu", "Cu", "Cu", "Cu", "Cu", "Cu", "Cu", "Cu", "Cu", "Cu", "Cu", "Cu", "Cu", "Cu", "Cu", "Cu", "Cu", "Cu", "Cu", "Cu", "Cu", "Cu", "Cu", "Cu", "Cu", "Cu", "Cu", "Cu", "Cu", "Cu", "Cu", "Cu", "Cu", "Cu", "Cu", "Cu", "Cu", "Cu", "Cu", "Cu", "Cu", "Cu", "Cu", "Cu", "Cu", "Cu", "Cu", "Cu", "Cu", "Cu", "Cu", "Cu", "Cu", "Cu", "Cu", "Cu", "Cu", "Cu"], "positions_angstrom": [[-2.183, 9.665, 5.789], [3.535, 3.73, 5.789], [-2.183, 3.73, 5.789], [-2.597, 8.63, 7.614], [-8.315, 8.63, 7.614], [-2.597, 2.696, 7.614], [-9.397, 4.928, 6.156], [2.039, 4.928, 6.156], [-3.679, 4.928, 6.156], [-2.805, 6.284, 7.884], [-8.523, 6.284, 7.884], [2.913, 6.284, 7.884], [-5.233, 9.379, 7.538], [0.484, 3.444, 7.538], [-5.233, 3.444, 7.538], [-0.464, 8.86, 5.5], [-6.182, 8.86, 5.5], [-0.464, 2.926, 5.5], [-6.4, 5.474, 7.747], [5.035, 5.474, 7.747], [-0.682, 5.474, 7.747], [-3.978, 10.692, 9.297], [1.74, 4.758, 9.297], [-3.978, 4.758, 9.297], [-4.599, 7.725, 9.297], [1.119, 1.79, 9.297], [1.119, 7.725, 9.297], [-2.878, 8.903, 9.861], [2.838, 2.956, 9.862], [-2.876, 2.974, 9.842], [-5.688, 5.922, 9.78], [0.026, -0.019, 9.77], [0.016, 5.922, 9.773], [-1.743, 7.094, 10.293], [-7.444, 7.099, 10.297], [-1.739, 1.16, 10.24], [-6.889, 4.193, 10.405], [-6.875, 10.104, 10.417], [-1.17, 4.186, 10.413], [-8.354, 5.526, 11.952], [3.028, 5.504, 11.878], [-2.615, 5.476, 11.967], [-0.078, 8.574, 11.863], [-5.78, 8.575, 11.889], [-0.116, 2.601, 11.871], [-3.61, 9.286, 11.844], [2.075, 3.308, 11.827], [-3.62, 3.356, 11.814], [-4.924, 6.229, 11.852], [-10.675, 6.166, 11.855], [0.715, 6.202, 11.866], [-6.825, 4.24, 13.381], [-6.956, 10.093, 13.545], [-1.13, 4.132, 13.464], [-1.309, 7.135, 13.695], [-7.028, 7.136, 13.722], [-1.501, 1.099, 13.414], [-5.395, 5.745, 13.83], [5.888, 5.752, 13.809], [0.311, 5.61, 13.835], [1.84, 8.718, 15.964], [1.37, 6.33, 16.035], [-0.033, 10.38, 16.053], [-0.41, 8.044, 15.338], [4.547, 11.77, 16.054], [4.109, 9.457, 15.289], [-2.204, 9.962, 14.968], [-2.846, 7.463, 14.919], [2.249, 11.119, 15.791], [-3.949, 11.643, 15.859], [-4.357, 9.287, 15.905], [0.742, 12.956, 16.03], [-5.619, 13.426, 15.881], [-6.357, 10.909, 16.104], [-0.998, 14.62, 15.025], [-1.64, 12.352, 15.78], [-7.913, 12.967, 15.218], [-8.546, 10.493, 15.018], [-3.361, 14.066, 15.67], [-4.996, 15.854, 15.988], [2.618, 9.886, 17.944], [2.07, 7.485, 18.046], [0.896, 11.603, 18.04], [0.261, 9.188, 18.034], [-0.241, 6.9, 17.974], [4.917, 10.414, 17.982], [-1.407, 11.027, 17.933], [-1.999, 8.698, 17.102], [3.179, 12.278, 17.952], [-3.068, 12.843, 17.891], [-3.638, 10.432, 17.987], [-4.161, 8.082, 18.052], [-4.78, 14.557, 18.003], [-5.382, 12.204, 18.014], [-5.932, 9.792, 18.076], [-0.792, 13.428, 17.897], [-7.15, 14.067, 17.567], [-7.697, 11.7, 17.906], [-2.471, 15.284, 17.5], [-9.936, 11.0, 18.077], [3.591, 10.894, 20.072], [3.019, 8.52, 20.072], [1.876, 12.674, 20.072], [1.304, 10.3, 20.072], [0.732, 7.927, 20.072], [0.16, 5.553, 20.072], [-0.411, 12.081, 20.072], [-0.983, 9.707, 20.072], [-1.555, 7.333, 20.072], [-2.127, 13.861, 20.072], [-2.698, 11.487, 20.072], [-3.27, 9.114, 20.072], [-3.842, 15.641, 20.072], [-4.414, 13.268, 20.072], [-4.986, 10.894, 20.072], [-5.557, 8.52, 20.072], [-6.129, 15.048, 20.072], [-6.701, 12.674, 20.072], [-7.272, 10.3, 20.072], [-8.988, 12.081, 20.072], [1.685, 8.916, 22.128], [1.113, 6.542, 22.128], [-0.03, 10.696, 22.128], [-0.602, 8.322, 22.128], [4.544, 11.883, 22.128], [3.972, 9.509, 22.128], [-2.317, 10.103, 22.128], [-2.889, 7.729, 22.128], [2.257, 11.29, 22.128], [-4.032, 11.883, 22.128], [-4.604, 9.509, 22.128], [0.542, 13.07, 22.128], [-5.748, 13.663, 22.128], [-6.32, 11.29, 22.128], [-1.174, 14.85, 22.128], [-1.745, 12.476, 22.128], [-8.035, 13.07, 22.128], [-8.607, 10.696, 22.128], [-3.461, 14.257, 22.128], [-5.176, 16.037, 22.128]]}, "structure_relaxed_by_DFT": {"cell_angstrom": [[5.718, 5.934, 0.0], [-11.435, 5.934, 0.0], [0.0, 0.0, 27.628]], "elements": ["In", "In", "In", "O", "O", "O", "O", "O", "O", "La", "La", "La", "La", "La", "La", "O", "O", "O", "O", "O", "O", "O", "O", "O", "O", "O", "O", "In", "In", "In", "In", "In", "In", "O", "O", "O", "O", "O", "O", "La", "La", "La", "La", "La", "La", "O", "O", "O", "O", "O", "O", "O", "O", "O", "O", "O", "O", "In", "In", "In", "Cu", "Cu", "Cu", "Cu", "Cu", "Cu", "Cu", "Cu", "Cu", "Cu", "Cu", "Cu", "Cu", "Cu", "Cu", "Cu", "Cu", "Cu", "Cu", "Cu", "Cu", "Cu", "Cu", "Cu", "Cu", "Cu", "Cu", "Cu", "Cu", "Cu", "Cu", "Cu", "Cu", "Cu", "Cu", "Cu", "Cu", "Cu", "Cu", "Cu", "Cu", "Cu", "Cu", "Cu", "Cu", "Cu", "Cu", "Cu", "Cu", "Cu", "Cu", "Cu", "Cu", "Cu", "Cu", "Cu", "Cu", "Cu", "Cu", "Cu", "Cu", "Cu", "Cu", "Cu", "Cu", "Cu", "Cu", "Cu", "Cu", "Cu", "Cu", "Cu", "Cu", "Cu", "Cu", "Cu", "Cu", "Cu", "Cu", "Cu"], "positions_angstrom": [[-2.183, 9.665, 5.789], [3.535, 3.73, 5.789], [-2.183, 3.73, 5.789], [-2.597, 8.63, 7.614], [-8.315, 8.63, 7.614], [-2.597, 2.696, 7.614], [-9.397, 4.928, 6.156], [2.039, 4.928, 6.156], [-3.679, 4.928, 6.156], [-2.805, 6.284, 7.884], [-8.523, 6.284, 7.884], [2.913, 6.284, 7.884], [-5.233, 9.379, 7.538], [0.484, 3.444, 7.538], [-5.233, 3.444, 7.538], [-0.464, 8.86, 5.5], [-6.182, 8.86, 5.5], [-0.464, 2.926, 5.5], [-6.4, 5.474, 7.747], [5.035, 5.474, 7.747], [-0.682, 5.474, 7.747], [-3.978, 10.692, 9.297], [1.74, 4.758, 9.297], [-3.978, 4.758, 9.297], [-4.599, 7.725, 9.297], [1.119, 1.79, 9.297], [1.119, 7.725, 9.297], [-2.879, 8.91, 9.858], [2.839, 2.961, 9.853], [-2.878, 2.98, 9.836], [-5.686, 5.925, 9.776], [0.028, -0.018, 9.76], [0.017, 5.928, 9.762], [-1.73, 7.114, 10.318], [-7.43, 7.118, 10.328], [-1.729, 1.176, 10.244], [-6.897, 4.208, 10.41], [-6.884, 10.117, 10.413], [-1.173, 4.197, 10.4], [-8.36, 5.545, 11.949], [3.03, 5.528, 11.845], [-2.608, 5.488, 11.946], [-0.08, 8.592, 11.861], [-5.785, 8.591, 11.874], [-0.105, 2.614, 11.845], [-3.631, 9.298, 11.837], [2.068, 3.326, 11.82], [-3.634, 3.372, 11.81], [-4.918, 6.241, 11.845], [-10.679, 6.158, 11.843], [0.72, 6.209, 11.856], [-6.848, 4.252, 13.361], [-6.998, 10.1, 13.548], [-1.12, 4.154, 13.408], [-1.291, 7.158, 13.716], [-7.011, 7.144, 13.745], [-1.498, 1.11, 13.39], [-5.385, 5.729, 13.811], [5.88, 5.746, 13.792], [0.325, 5.619, 13.819], [1.885, 8.715, 15.93], [1.406, 6.316, 16.002], [0.006, 10.395, 16.029], [-0.383, 8.039, 15.396], [4.573, 11.727, 16.022], [4.134, 9.442, 15.192], [-2.175, 9.948, 14.967], [-2.808, 7.471, 14.918], [2.278, 11.115, 15.743], [-3.934, 11.643, 15.829], [-4.339, 9.292, 15.885], [0.776, 12.954, 16.001], [-5.586, 13.442, 15.853], [-6.332, 10.94, 16.086], [-0.958, 14.626, 15.059], [-1.626, 12.342, 15.743], [-7.882, 12.952, 15.197], [-8.505, 10.463, 14.959], [-3.336, 14.054, 15.624], [-4.963, 15.852, 15.951], [2.612, 9.896, 17.932], [2.065, 7.493, 18.028], [0.894, 11.615, 18.017], [0.267, 9.192, 17.998], [-0.24, 6.902, 17.934], [4.919, 10.412, 17.956], [-1.406, 11.036, 17.888], [-2.003, 8.7, 17.124], [3.178, 12.282, 17.912], [-3.075, 12.85, 17.878], [-3.642, 10.445, 17.971], [-4.167, 8.084, 18.029], [-4.79, 14.562, 17.974], [-5.389, 12.215, 17.998], [-5.933, 9.8, 18.04], [-0.798, 13.44, 17.846], [-7.168, 14.077, 17.492], [-7.707, 11.717, 17.85], [-2.482, 15.29, 17.485], [-9.94, 11.009, 18.054], [3.57, 10.888, 20.042], [2.998, 8.514, 20.042], [1.854, 12.668, 20.042], [1.283, 10.294, 20.042], [0.711, 7.921, 20.042], [0.139, 5.547, 20.042], [-0.433, 12.075, 20.042], [-1.004, 9.701, 20.042], [-1.576, 7.327, 20.042], [-2.148, 13.855, 20.042], [-2.72, 11.481, 20.042], [-3.292, 9.107, 20.042], [-3.863, 15.635, 20.042], [-4.435, 13.261, 20.042], [-5.007, 10.888, 20.042], [-5.579, 8.514, 20.042], [-6.15, 15.042, 20.042], [-6.722, 12.668, 20.042], [-7.294, 10.294, 20.042], [-9.009, 12.075, 20.042], [1.664, 8.91, 22.098], [1.092, 6.536, 22.098], [-0.052, 10.69, 22.098], [-0.623, 8.316, 22.098], [4.523, 11.877, 22.098], [3.951, 9.503, 22.098], [-2.339, 10.096, 22.098], [-2.91, 7.723, 22.098], [2.236, 11.283, 22.098], [-4.054, 11.877, 22.098], [-4.626, 9.503, 22.098], [0.52, 13.064, 22.098], [-5.769, 13.657, 22.098], [-6.341, 11.283, 22.098], [-1.195, 14.844, 22.098], [-1.767, 12.47, 22.098], [-8.056, 13.064, 22.098], [-8.628, 10.69, 22.098], [-3.482, 14.25, 22.098], [-5.198, 16.031, 22.098]]}, "notes_on_the_results": {"warnings": ["The film wasn't laid on the reconstruction whose surface energy is given, but on a costlier one. On the lower one its height, its structure and any barrier could differ a good deal."], "why_null": "Values of work_of_adhesion_J_per_m2, work_to_part_J_per_m2, work_to_part_before_sides_relax_J_per_m2, work_to_part_by_PET_MAD_J_per_m2, given_back_as_sides_relax_J_per_m2 and contact_angle_degrees that aren't known to be sound are left out."}, "run_times": ["search of a film's placings with PET-MAD (140 atoms): 253 s on 16 vCPUs (AMD EPYC).", "r²SCAN+rVV10 relaxation of a slab, 5 runs (60 to 140 atoms): 54 to 1,080 s each on 16 vCPUs (AMD EPYC).", "r²SCAN+rVV10 levels of a slab (140 atoms): 135 s on 16 vCPUs (AMD EPYC)."]}